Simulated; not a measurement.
{"formula": "Ca2Ni2Al3", "space_group": "C2/m", "property": "plasma frequency and Fermi velocity", "method": {"name": "r²SCAN", "program": "The DFT code and BoltzTraP2 26.3.1", "known_error": "In our tests on 28 metals, its plasma frequencies missed the measured ones by 13% in the median and were mostly too high, most of all in the magnets Fe and FeSn, at 1.7 and 2.6 times the measured."}, "notes": ["BoltzTraP2 interpolated the bands from 3289 irreducible k-points. The sums over the Fermi surface are at 300 K, without spin–orbit coupling. The plasma frequency is Drude's, unscreened. All electrons are taken to have one mean free path λ, which isn't calculated. Correlations that make electrons heavier are left out."], "structure": {"cell": {"a": 10.523, "b": 4.029, "c": 7.128, "beta": 119.88}, "sites": [["Ca", "4i", 0.3612, 0, 0.2305], ["Ni", "4i", 0.3801, 0, 0.7978], ["Al", "2a", 0, 0, 0], ["Al", "4i", 0.1546, 0, 0.4369]], "relaxed_in": "r²SCAN", "starting_structure": "a calculated one from the Alexandria database"}, "values": {"plasma_frequency_eV": 4.07, "rms_fermi_velocity_1e5_m_per_s": 5.48, "resistivity_times_mean_free_path_1e-16_ohm_m2": 17.9, "lowest_plasma_frequency_eV": 3.05, "highest_plasma_frequency_eV": 5.02, "resistivity_times_mean_free_path_along_best_axis_1e-16_ohm_m2": 14.3, "resistivity_times_mean_free_path_along_worst_axis_1e-16_ohm_m2": 24.9}, "ground_state": {"method": "r²SCAN", "program": "dft", "energy_above_hull_meV_per_atom": 21, "magnetic_order": "none"}, "notes_on_the_results": {"notes": ["The plasma frequency is 5.02 eV along b, 3.90 at 13° from the normal to the ab plane and 3.05 at 13° from a, with a root mean square of 4.07. On their own k-mesh, these sums have 0.39 states per eV and atom at the Fermi level.", "The resistivity times λ is 14.3 × 10⁻¹⁶ Ω m² along b, 17.3 at 15° from the normal to the ab plane and 24.9 at 15° from a, with a harmonic mean of 17.9."]}, "run_times": {"this_property": ["r²SCAN single point with band energies, 8 runs (7 atoms, 360 k-points): from 9 s (bands at 176 k-points) to 20 s (bands at 1,645 k-points) on 16 vCPUs (AMD EPYC), summing to 1.7 min.", "BoltzTraP2, band interpolation and Boltzmann transport, 3 runs (7 atoms, 5 bands): from 6 s (418 irreducible k-points) to 11 s (1,224 irreducible k-points) on 4 vCPUs (AMD EPYC), summing to 24 s.", "BoltzTraP2, band interpolation and Boltzmann transport (7 atoms, 5 bands, 3,289 irreducible k-points): 28 s on 32 vCPUs (AMD EPYC).", "Together these used 43 vCPU-minutes."]}}